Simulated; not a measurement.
{"formula": "BaSr2O3", "space_group": "P-3m1", "property": "point defect", "of": {"defect": "interstitial H"}, "method": {"name": "r²SCAN supercell at one k-point, searched from several starting structures in PBEsol, relaxed in VASP, given its energies by single points in our DFT code, corrected for its size, and set against HSE06's band edges", "program": "VASP 6.6.1 for the supercells' structures, with our DFT code for their energies, our DFT code for the band edges and the permittivity, and pydefect 0.10.1 for the correction", "known_error": "Hydrogen's levels were 0.07 eV from measured ones on average in eight semiconductors, though in wide gaps it came out deep where a shallow state is also seen; formation energies were 0.5 eV off for Schottky and Frenkel pairs, nearly all in halides, and a like calculation of neutral oxygen vacancies was 0.8 eV off. All those tests but the oxygen vacancies' had VASP's energies for the supercells, and not our DFT code's. The cells weren't relaxed again in our DFT code, which would usually change the energies only slightly."}, "notes": ["Charges from +1 to −1 were calculated, in a supercell of 54 atoms whose images lie 11.2 Å apart. There, at one mean-value k-point, away from Γ, VASP relaxed twelve defect structures with PBEsol, and then, with r²SCAN, the best at each charge that the defect held. A relaxation stops, often at its first step in the second functional, once it is predicted to gain under 4 meV more in the first or 8 meV in the second, and that gain is counted. One that runs out of steps may have up to 50 meV left. The size correction (after Kumagai and Oba) uses a static permittivity of 23 to 25 by axis.", "Only its likeliest places were calculated, so a lower one may have been missed. Only the nearest neighbours are listed, so longer bonds may be left out. HSE06 often makes so wide a gap too narrow, by a few tenths of an eV or, in the widest, by over 2 eV, so levels may lie further from one edge or both than is given, and one just inside the true gap may be missed. The edges' error also passes into the formation energies of charged states, and of those with a shallow or localised carrier.", "The remaining notes are on the crystal's structure and ground state.", "The gap in r²SCAN is typically 20 to 30% too narrow, by our tests."], "caution": "Some of these results are doubtful; see the notes after them.", "structure": {"cell": {"a": 3.731, "c": 9.195}, "sites": [["Ba", "1a", 0, 0, 0], ["Sr", "2d", "1/3", "2/3", 0.3404], ["O", "1b", 0, 0, 0.5], ["O", "2d", "1/3", "2/3", 0.8189]], "relaxed_in": "r²SCAN", "starting_structure": "a calculated one from the Open Quantum Materials Database"}, "values": {"host_band_gap_eV": 4.16, "stable_charges": [1, -1], "further_charges_may_be_stable": true, "transition_levels": [{"charges": "+1/-1", "above_valence_band_eV": 3.18, "below_conduction_band_eV": 0.97}], "formation_energy_with_fermi_level_at_valence_band_top_eV": {"+1": -1.57, "-1": 4.79}, "formation_energy_with_fermi_level_in_mid_gap_eV": 0.5, "growth_for_these_energies": {"favours_the_defect": "most", "chemical_potentials_from_elements_at_0_K_eV": {"H": -0.71}, "in_equilibrium_with": ["H₂ gas at 1000 K and 1 bar"]}}, "ground_state": {"method": "r²SCAN", "program": "our DFT code", "energy_above_hull_meV_per_atom": 20, "magnetic_order": "none"}, "notes_on_the_results": {"notes": ["Aligned by the mean electrostatic potential, HSE06's valence-band top lies 0.74 eV below r²SCAN's, and its conduction-band bottom 0.32 eV above r²SCAN's, whose gap is 3.09 eV with the supercell's settings. Unless it is said below, a deep level stays put while those edges move, so its depth changes by that edge's shift.", "The formation energies and levels are from single points in our DFT code with r²SCAN, at the same k-point, on the structures that VASP relaxed: the perfect cell's and the defect's at charges of +1, 0 and −1. The elements' energies are our DFT code's too, as the chemical potentials are. The structures, the spins, the orbitals that decide which states count and the trapped electron's binding are VASP's. So are r²SCAN's own gap and band edges above.", "The level (+1/−1) is where those two charges cross, but the charge 0 may be stable between them, since the search for a trapped electron found only one that has at most a quarter of its orbital on any one atom, and whose depth this method can't give. The charge of −1 may not be stable at all, since the state at a charge of 0 may lie lower.", "At a charge of +1, it has 1 O at 0.97 Å. At a charge of −1, it has 1 Sr at 2.24 Å, 3 Ba at 2.27 to 2.30 Å and 4 O at 2.53 to 2.66 Å.", "These further numbers aren't settled. A state at a charge of 0 isn't counted, since a carrier might trap itself more deeply. If it is counted, then by r²SCAN's own states, at +1, 0 and −1, (+1/0) lies 0.52 eV inside the conduction band. At a charge of 0 the search for a trapped electron found one that is bound by 0.03 eV, but only 22% of it lies on its leading atom. The distortion that traps the electron costs 1.21 eV, so that its light would peak at 2.91 eV.", "H₂ is taken as no richer than at 1000 K and 1 bar, and all else is at 0 K. Steam and hydrogen's other gaseous compounds are counted only as solids at 0 K, so in a crystal that hydrogen reduces easily the true formation energy is higher. With the Fermi level less than 1.57 eV above the valence-band top its energy is below zero, so it would form until it had pushed the Fermi level back."]}, "run_times": {"this_property": ["Our DFT code, r²SCAN single point, 5 runs: from 3 s (6 atoms, 72 k-points) to 86 s (55 atoms, 1 k-point, spin-polarised) on 4 vCPUs (Intel Xeon), summing to 3.1 min.", "Our DFT code, HSE06 single point with band energies (6 atoms, 50 k-points, bands at 1 k-point): 14 s on 16 vCPUs (AMD EPYC).", "Our DFT code, r²SCAN single point with band energies (6 atoms, 243 k-points, bands at 4 k-points): 5 s on 4 vCPUs (Intel Xeon 6975P-C).", "Our DFT code, r²SCAN DFPT Γ-point phonons, permittivity and Born charges with their ground state (6 atoms, 72 k-points, further k-points of its own for the field's response): 23 s on 4 vCPUs (Intel Xeon Platinum 8488C).", "pydefect, finite-size charge corrections, 16 runs: 2 to 3 s each on 4 vCPUs (AMD EPYC), summing to 35 s.", "Its runs, timed or not, include those on the perfect crystal, and any on an element, but not those behind its hull of competing phases."]}}